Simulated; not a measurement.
{"formula": "C8H10CdCl2N4", "space_group": "Pc", "property": "surface energy and band edges", "of": {"face": "(1 0 -1)", "terminations": ["H (out of C2H), with H at 0.45 Å, H (out of NH2) at 0.84 Å, C at 1.00 Å, C at 1.24 Å, H (out of CH) at 1.55 Å, CN (out of C2N) at 1.75 Å, H at 2.04 Å and CN at 2.94 Å beneath it as cut", "Cl, with H at 0.30 Å, H at 0.51 Å, C (out of C2N) at 0.98 Å, C (out of CH) at 1.07 Å, NH (out of NH2) at 1.91 Å, CdN at 2.09 Å, 2 C (out of C2H) at 2.64 Å and Cl at 2.93 Å beneath it as cut"]}, "method": {"name": "r²SCAN+rVV10 on a slab", "program": "dft"}, "notes": ["The cut isn't flat, but goes round some atoms.", "The cut breaks no bond between nearest neighbours.", "The slab's two sides differ, so its energy and stress are their means, and any pair of numbers is in the order of the terminations.", "The slab is bare and stoichiometric. A learned potential (PET-OMat) chose its cut.", "The remaining notes are on the crystal's structure and ground state.", "The gap in r²SCAN+rVV10 is typically 20 to 30% too narrow, by our tests."], "caution": "Some of these results are doubtful; see the notes after them.", "structure": {"cell": {"a": 8.239, "b": 5.765, "c": 12.802, "beta": 112.96}, "sites": [["Cd", "2a", -0.0042, 0.0035, -0.0039], ["C", "2a", 0.0728, 0.4614, 0.8681], ["C", "2a", 0.1992, 0.2331, 0.2818], ["C", "2a", 0.3087, 0.2602, 0.9583], ["C", "2a", 0.3587, 0.4459, 0.9116], ["C", "2a", 0.6065, 0.4206, 0.2337], ["C", "2a", 0.6656, 0.2342, 0.3043], ["C", "2a", 0.7518, 0.2495, 0.6778], ["C", "2a", 0.8937, 0.4478, 0.3264], ["N", "2a", 0.1307, 0.2703, 0.9305], ["N", "2a", 0.2091, 0.4295, 0.355], ["N", "2a", 0.7511, 0.4465, 0.7485], ["N", "2a", 0.8444, 0.252, 0.3614], ["H", "2a", 0.0672, 0.1601, 0.2513], ["H", "2a", 0.2259, 0.2931, 0.2093], ["H", "2a", 0.2946, 0.1013, 0.328], ["H", "2a", 0.3886, 0.1229, 0.0105], ["H", "2a", 0.4849, 0.4952, 0.9118], ["H", "2a", 0.4774, 0.4722, 0.175], ["H", "2a", 0.5932, 0.0895, 0.3181], ["H", "2a", 0.6275, 0.157, 0.6542], ["H", "2a", 0.7675, 0.3123, 0.6019], ["H", "2a", 0.8596, 0.1334, 0.7243], ["Cl", "2a", 0.239, 0.2146, 0.6327], ["Cl", "2a", 0.7688, 0.2193, 0.031]], "relaxed_in": "r²SCAN+rVV10", "starting_structure": "a measured one from the Crystallography Open Database", "slab": {"atoms": 150, "thickness_A": 23.8, "surface_cell": {"a": 5.76, "b": 12.23, "gamma": 90.0}}}, "values": {"mean_surface_energy_J_per_m2": null, "ionisation_energy_eV": null, "electron_affinity_eV": null}, "ground_state": {"method": "r²SCAN+rVV10", "program": "dft", "energy_above_hull_meV_per_atom": 193, "magnetic_order": "none"}, "notes_on_the_results": {"notes": ["As cut, the slab has an electric field inside, from a polar cut or from charge that passes between its sides, and it wasn't relaxed. Another termination of this face needn't have one. Such a field tilts a slab's levels, and makes its energy depend on its thickness. So its figures are unreliable, and none is given as a value.", "The remaining notes are on the crystal's structure and ground state.", "The crystal's relaxation moved far from the starting structure.", "Its volume ends 6% smaller and its cell's c ends 16% shorter than in the measured structure from which it began. The calculation leaves out thermal and zero-point expansion."], "on_the_method": {"known_error": "None applies, since it gives no value."}}, "run_times": {"this_property": ["The learned potential PET-OMat, first guess at the structure, which DFT may not use (50 atoms): 18 s on 4 vCPUs (Intel Xeon).", "The learned potential PET-OMat, screening and relaxations of candidate slabs, 9 runs: from 11 s (at most 128 atoms) to 17 min (at most 200 atoms, 9 faces) on 16 vCPUs, summing to 60 min.", "r²SCAN+rVV10 single point, 21 runs: from 11 s (50 atoms, 30 k-points) to 8.7 min (200 atoms, 40 k-points, cell with vacuum) on 16 vCPUs, summing to 35 min.", "r²SCAN+rVV10 relaxation in a fixed cell, 2 runs (150 atoms, 4 k-points, cell with vacuum): 2.5 min (15 steps) and 3.6 min (21 steps) on 16 vCPUs (AMD EPYC).", "r²SCAN+rVV10 single point with band energies (50 atoms, 12 k-points, bands at 1 k-point): 8 s on 16 vCPUs (AMD EPYC).", "HSE06 single point with band energies (50 atoms, 12 k-points, bands at 2 k-points): 29 s on 16 vCPUs (AMD EPYC).", "Together these used 27 vCPU-hours.", "These runs were for 7 cuts of its faces together."]}}